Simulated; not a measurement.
{"formula": "Na2ThF6", "space_group": "P321", "property": "surface energy and band edges", "of": {"face": "(1 0 -1 1)", "termination": "half a plane of F, with F at 0.36 Å and NaF at 0.77 Å beneath it as cut"}, "method": {"name": "r²SCAN on a slab, with HSE06 for the band edges that are marked so", "program": "dft", "known_error": "In our tests on ten faces, ionisation energies were on average 0.4 eV off in HSE06 and 0.8 in r²SCAN, and up to 1.1 and 1.7 too low (MgO), and seven faces' affinities 0.3 and 0.4 eV off on average, and up to 0.9 and 1.2; the surface energy is untested."}, "notes": ["The band edges are the crystal's own, and leave out the face's states in the gap.", "The cut leaves half of one plane on each side, and a face that ends in a whole plane can have very different values.", "The cut breaks 18.3 Na–F (2.28 to 2.92 Å) and 7.9 Th–F (2.44 Å) bonds per nm², for the two new faces together.", "The slab is bare and stoichiometric. A learned potential (PET-OMat) chose its cut and starting positions, from which r²SCAN relaxed it, with its middle held. A reconstruction may have been missed.", "The remaining notes are on the crystal's structure and ground state.", "The gap of a halide in r²SCAN is typically 25 to 35% too narrow, by our tests.", "With spin–orbit coupling a gap in r²SCAN is usually too narrow, so it needn't be nearer the real one than the gap without."], "caution": "Some of these results are doubtful; see the notes after them.", "structure": {"cell": {"a": 5.946, "c": 3.838}, "sites": [["Na", "2d", "1/3", "2/3", 0.4111], ["Th", "1a", 0, 0, 0], ["F", "3e", 0.618, 0, 0], ["F", "3f", 0.2536, 0, 0.5]], "relaxed_in": "r²SCAN", "starting_structure": "a calculated one from the Materials Project", "slab": {"atoms": 108, "thickness_A": 18.5, "surface_cell": {"a": 5.95, "b": 12.84, "gamma": 90.0}}}, "values": {"surface_energy_J_per_m2": 0.56, "ionisation_energy_eV": 9.82, "electron_affinity_eV": 2.47, "ionisation_energy_hse06_eV": 10.91, "electron_affinity_hse06_eV": 1.84, "gap_at_face_eV": 6.6, "filled_surface_states_above_valence_top_eV": 0.75, "tensile_surface_stress_averaged_over_directions_N_per_m": 0.0, "outer_atoms_move_out_from_slab_middle_A": {"F": -0.1}}, "ground_state": {"method": "r²SCAN", "program": "dft", "energy_above_hull_meV_per_atom": 0, "magnetic_order": "none"}, "notes_on_the_results": {"notes": ["Relaxing moves F atoms by up to 1.0 Å, so the values are of a face that has rearranged, and may no longer end as it was cut.", "The gap is wider than any in our tests, so the band edges may be off by more than in those.", "The values leave out spin–orbit coupling, which takes the crystal's gap from 7.35 to 7.20 eV, and can move both band edges."]}, "run_times": {"this_property": ["The learned potential PET-OMat, first guess at the structure, which DFT may not use (9 atoms): 7 s on 4 vCPUs (AMD EPYC).", "The learned potential PET-OMat, screening and relaxations of candidate slabs, 3 runs (at most 128 atoms): from 2.0 min (1 face) to 9.7 min (13 faces) on 16 vCPUs, summing to 14 min.", "r²SCAN relaxation in a fixed cell, 6 runs (cell with vacuum): from 15 s (36 atoms, 15 k-points, 6 steps) to 1.8 min (108 atoms, 6 k-points, 9 steps) on 16 vCPUs, summing to 5.6 min.", "r²SCAN single point, 5 runs: from 12 s (9 atoms, 120 k-points) to 32 s (27 atoms, 24 k-points, cell with vacuum) on 4 vCPUs (AMD EPYC), summing to 91 s.", "r²SCAN single point, 7 runs (cell with vacuum): from 14 s (36 atoms, 24 k-points) to 67 s (108 atoms, 8 k-points) on 16 vCPUs (AMD EPYC), summing to 3.7 min.", "r²SCAN single point with band energies, 3 runs (cell with vacuum): from 35 s (36 atoms, 24 k-points, bands at 33 k-points) to 2.3 min (108 atoms, 8 k-points, bands at 18 k-points) on 16 vCPUs (AMD EPYC), summing to 5.1 min.", "r²SCAN single point with band energies, 2 runs (9 atoms, bands at 1 k-point): 5 s (60 k-points) and 5 s (72 k-points) on 4 vCPUs (AMD EPYC).", "HSE06 single point with band energies (9 atoms, 60 k-points, bands at 2 k-points): 17 s on 16 vCPUs (AMD EPYC).", "HSE06 single point, 3 runs (cell with vacuum): from 45 s (27 atoms, 12 k-points) to 87 s (72 atoms, 3 k-points) on 16 vCPUs, summing to 3.6 min.", "Together these used 8.7 vCPU-hours.", "These runs were for 3 cuts of its faces together."]}}